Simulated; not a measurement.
{"formula": "Mg3CdSe4", "space_group": "P-43m", "property": "infrared spectrum", "method": {"name": "r²SCAN+rVV10, from the harmonic vibrations at Γ and the Born charges, with the response to a field in r²SCAN", "program": "dft", "known_error": "In our tests of r²SCAN on 200 measured infrared and Raman lines of 41 crystals, half of the frequencies were within 1.6% and nine in ten within 7%, soft ones worst, but no intensity was compared with a measurement."}, "notes": ["By symmetry, the optical modes are A1 + E, seen in Raman spectra alone; 4T2, seen in both Raman and infrared spectra; and 2T1, seen in neither.", "Only a few kinds of bond are examined in naming a mode's motion, so it may also stretch others.", "The lines are at their harmonic, transverse frequencies. Stability away from Γ wasn't calculated. Intensities are areas, averaged over directions and for a mole of the formula as it's written. A relative one has the largest as 100, and is null where symmetry forbids the line. Only the main shares of the kinetic energy are given.", "The remaining notes are on the crystal's structure and ground state.", "The gap in r²SCAN+rVV10 is typically 20 to 30% too narrow, by our tests."], "structure": {"cell": {"a": 5.97}, "sites": [["Mg", "3c", 0, 0.5, 0.5], ["Cd", "1a", 0, 0, 0], ["Se", "4e", 0.2556, 0.2556, 0.2556]], "relaxed_in": "r²SCAN+rVV10", "starting_structure": "a calculated one, made by putting other elements into a structure from the Materials Project or the Crystallography Open Database and relaxing it with the learned potential PET-OMat"}, "values": {"infrared_active_lines": 4, "strongest_line_cm-1": 279, "its_intensity_km_per_mol": 1576, "total_intensity_km_per_mol": 1995, "highest_polar_longitudinal_frequency_cm-1": 333, "lines": [{"frequency_cm-1": 58, "symmetry": "T2", "relative_intensity": 0, "raman_active": true, "kinetic_energy": "Se 49%, Cd 39%"}, {"frequency_cm-1": 82, "symmetry": "T1", "relative_intensity": null, "raman_active": false, "kinetic_energy": "Se 74%, Mg 26%"}, {"frequency_cm-1": 172, "symmetry": "E", "relative_intensity": null, "raman_active": true, "kinetic_energy": "Se 100%"}, {"frequency_cm-1": 175, "symmetry": "T2", "relative_intensity": 18, "raman_active": true, "kinetic_energy": "Se 61%, Cd 38%", "motion": "stretches Cd–Se"}, {"frequency_cm-1": 176, "symmetry": "A1", "relative_intensity": null, "raman_active": true, "kinetic_energy": "Se 100%", "motion": "stretches Cd–Se"}, {"frequency_cm-1": 267, "symmetry": "T1", "relative_intensity": null, "raman_active": false, "kinetic_energy": "Mg 74%, Se 26%", "motion": "stretches Mg–Se"}, {"frequency_cm-1": 279, "symmetry": "T2", "relative_intensity": 100, "raman_active": true, "kinetic_energy": "Mg 76%, Se 24%", "motion": "stretches Mg–Se"}, {"frequency_cm-1": 305, "symmetry": "T2", "relative_intensity": 8, "raman_active": true, "kinetic_energy": "Mg 96%", "motion": "stretches Mg–Se"}]}, "ground_state": {"method": "r²SCAN+rVV10", "program": "dft", "energy_above_hull_meV_per_atom": 19, "magnetic_order": "none"}, "notes_on_the_results": {"notes": ["The Born charges, as means over directions and each element's atoms, are 1.90 for Mg, 2.10 for Cd and −1.95 for Se. A flat surface's strongest phonon polariton, at which the permittivity is −1, lies at 325 cm⁻¹."]}, "run_times": {"this_property": ["r²SCAN+rVV10 finite-difference Γ-point phonons with their ground state (8 atoms, 5×5×5 k-mesh): 26 s on 16 vCPUs (AMD EPYC).", "r²SCAN DFPT permittivity and Born charges with their ground state (8 atoms, 5×5×5 k-mesh, further k-points of its own for the field's response): 26 s on 4 vCPUs (Intel Xeon 6975P-C).", "Together these used 8.7 vCPU-minutes."]}}